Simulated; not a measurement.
{"formula": "Rb2Cr3As3", "space_group": "Amm2", "property": "magnetic ordering temperature, exchange couplings and magnons", "method": {"name": "r²SCAN linear response, with a classical Monte Carlo", "program": "The DFT code and UppASD 6.0.2"}, "notes": ["These values belong to the calculated collinear order, which may well not be the real one, and another order would have others.", "The spins are turned slightly, with all the electrons free to relax, and the energy is mapped on E = −Σ J e·e over pairs of unit vectors, so a positive J favours parallel spins.", "The Curie–Weiss temperature is much rougher than an ordering temperature, and can have the wrong sign where couplings compete.", "A coupling's neighbours are the number of such pairs that an atom of its first site has, on average.", "An element's sites are numbered as they come in the structure.", "The remaining notes are on the crystal's structure and ground state.", "r²SCAN puts the magnetic metals Cr, Fe and Co too low in energy beside many of their compounds, so one that has been made can seem unstable, most of all where that element is among its competing phases.", "r²SCAN can give a metal moments that are too large, or that the real one lacks, and can choose the wrong order.", "r²SCAN's large moments on Cr made several metals' volumes over 5% too large in our tests."], "caution": "The crystal's structure or ground state is in some doubt; see the notes after the results.", "values": {"curie_temperature_K": null, "mean_field_temperature_K": 1560, "curie_weiss_temperature_K": -310, "model_keeps_the_order": true, "magnon_bandwidth_meV": 417, "spin_wave_stiffness_meV_Å2": 165, "exchange_stiffness_pJ_per_m": 0.87, "mean_spins_with_what_they_induce_μB": {"Cr4": 2.67, "Cr2": 2.66, "Cr3": 2.68, "Cr1": 2.67}, "chief_couplings": [{"pair": "Cr2–Cr3", "distance_Å": 2.73, "neighbours": 4, "spins": "opposed", "J_meV": -58.5}, {"pair": "Cr4–Cr1", "distance_Å": 2.74, "neighbours": 2, "spins": "opposed", "J_meV": -57.0}, {"pair": "Cr3–Cr1", "distance_Å": 2.75, "neighbours": 1, "spins": "opposed", "J_meV": -105.4}, {"pair": "Cr4–Cr3", "distance_Å": 2.82, "neighbours": 2, "spins": "parallel", "J_meV": 84.3}, {"pair": "Cr4–Cr3", "distance_Å": 4.14, "neighbours": 2, "spins": "parallel", "J_meV": 13.4}, {"pair": "Cr4–Cr3", "distance_Å": 11.12, "neighbours": 2, "spins": "parallel", "J_meV": -0.6}, {"pair": "Cr4–Cr3", "distance_Å": 11.12, "neighbours": 2, "spins": "parallel", "J_meV": 0.0}, {"pair": "Cr4–Cr2", "distance_Å": 2.83, "neighbours": 1, "spins": "opposed", "J_meV": -77.9}, {"pair": "Cr3–Cr3", "distance_Å": 3.0, "neighbours": 1, "spins": "parallel", "J_meV": -13.1}, {"pair": "Cr1–Cr1", "distance_Å": 4.39, "neighbours": 2, "spins": "parallel", "J_meV": 32.5}]}, "structure": {"cell": {"a": 4.393, "b": 10.475, "c": 17.835}, "sites": [["Rb", "2a", 0, 0, 0], ["Rb", "2b", 0.5, 0, 0.2105], ["Rb", "4d", 0, 0.192, 0.8062], ["Cr", "2a", 0, 0, 0.621], ["Cr", "2b", 0.5, 0, 0.4574], ["Cr", "4d", 0, 0.143, 0.4916], ["Cr", "4e", 0.5, 0.147, 0.5905], ["As", "2a", 0, 0, 0.3771], ["As", "2b", 0.5, 0, 0.7023], ["As", "4d", 0, 0.2489, 0.6194], ["As", "4e", 0.5, 0.2463, 0.4604]], "relaxed_in": "r²SCAN", "starting_structure": "a calculated one from the Materials Cloud three-dimensional crystals database, as copied in the data set Massive Atomic Diversity"}, "ground_state": {"method": "r²SCAN", "program": "dft", "energy_above_hull_meV_per_atom": 10, "magnetic_order": "ferrimagnetic"}, "notes_on_the_results": {"notes": ["In this calculation it is a metal.", "All of one atom's couplings add up to: Cr4 +375, Cr2 +404, Cr3 +403, Cr1 +455 meV. In such a sum each counts as positive where it favours this order. The model fades them out between 12 and 24 Å, and each sum is of the faded ones, though the chief couplings are given whole. In the model, parallel spins lie 242 meV per spin above this order, with the structure held.", "In the model this order is stable against every small turn, so no spiral, canting or other order lies lower.", "In a classical Monte Carlo (UppASD) it orders at 260 K, against 1560 K in mean field. Its couplings of over a twentieth of the strongest join the spins only into chains. The Monte Carlo's figure then rests on what little holds the order together, and on the shape of the sample that was simulated, so it isn't given as a value. Whether and where the real crystal orders would also depend on quantum fluctuations and on the anisotropy, which is left out. In a ferrimagnet the Curie–Weiss temperature describes only the susceptibility far above the transition, and says little about the transition itself.", "The magnons are from linear spin-wave theory without anisotropy. Their stiffness is the geometric mean of three principal values that run from 27 to 1400 meV Å². The higher magnons would be broadened by the electrons' spin flips.", "The response is on a k-mesh of 275 points, with a smearing of 0.1 eV.", "A metal's distant couplings converge slowly. In our test on 142 metals of up to 16 atoms, by the force theorem, a k-mesh 1.5 times as fine, with the couplings faded out by 36 Å, changed the mean-field temperature by a median 1%. It changed those stiffnesses and magnon speeds that we would give as values by a median 3%, and one in ten by over 14%, and it reversed the order's stability against small turns in 9 of the metals.", "The remaining notes are on the crystal's structure and ground state.", "The crystal's relaxation began in space group P-6m2 with 16 atoms in the primitive cell, and didn't keep that symmetry.", "A non-collinear magnetic order, of which none was calculated, is likely to be lower."]}, "run_times": {"this_property": ["r²SCAN single point (16 atoms, 40 k-points, spin-polarised, light settings): 32 s on 4 vCPUs (AMD EPYC).", "r²SCAN single point with exchange couplings (16 atoms, 275 k-points, spin-polarised): 24 min on 16 vCPUs (Intel Xeon).", "UppASD, classical Heisenberg Monte Carlo temperature scan with the model's ground state and spin waves (6 spins and 2,553 couplings per cell, supercells of some thousands of spins): 6.2 min on 2 vCPUs (Intel Xeon).", "Together these used 6.7 vCPU-hours."]}}